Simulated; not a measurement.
{"formula": "TlBa2YCu2O7", "space_group": "P4/mmm", "property": "lattice thermal conductivity", "of": {"temperature_K": 300}, "method": {"name": "harmonic phonons by finite displacements in r²SCAN", "program": "Our DFT code for the forces and phonopy 4.13 for the interpolation, with our own scripts for the force constants and sums", "known_error": "In our tests of r²SCAN, 11 of 136 crystals with a measured structure had an imaginary mode, and in 7 crystals whose lowest mode was at 20i to 73i cm⁻¹, VASP's lay within 9 cm⁻¹ of it."}, "notes": ["The vibrations are calculated without spin–orbit coupling, which can shift them with such heavy atoms.", "The remaining notes are on the crystal's structure and ground state.", "r²SCAN can choose the wrong magnetic order, or give one to a crystal that really has none."], "caution": "Some of these results are doubtful; see the notes after them.", "structure": {"cell": {"a": 3.842, "c": 12.591}, "sites": [["Tl", "1a", 0, 0, 0], ["Ba", "2h", 0.5, 0.5, 0.207], ["Y", "1d", 0.5, 0.5, 0.5], ["Cu", "2g", 0, 0, 0.3737], ["O", "1c", 0.5, 0.5, 0], ["O", "2g", 0, 0, 0.1649], ["O", "4i", 0, 0.5, 0.3865]], "relaxed_in": "r²SCAN", "starting_structure": "a calculated one from the Materials Project"}, "values": {"conductivity_W_per_m_K": null}, "ground_state": {"method": "r²SCAN", "program": "our DFT code", "energy_above_hull_meV_per_atom": 0, "magnetic_order": "antiferromagnetic"}, "notes_on_the_results": {"notes": ["No conductivity was calculated, since the Boltzmann equation needs every phonon to be real.", "There are imaginary modes at 4 of the 6 wavevectors that were calculated. The lowest calculated mode is 141i cm⁻¹ at Γ. It has 78% of its kinetic energy on O and 21% on Tl, and moves the atoms mostly perpendicular to c. O moves furthest. So the crystal would distort at 0 K, unless zero-point motion prevents it. Heat can make such a structure stable, which harmonic phonons can't show.", "The remaining notes are on the crystal's structure and ground state.", "Without a U, the gap in r²SCAN of a compound with moments on an open d shell can be several times too narrow."]}, "run_times": {"this_property": ["Our DFT code, r²SCAN single point, 43 runs (spin-polarised): from 29 s (26 atoms, 144 k-points) to 3.9 min (52 atoms, 72 k-points) on 16 vCPUs (AMD EPYC), summing to 1.7 h.", "Our DFT code, PBEsol+U single point, 4 runs (26 atoms, spin-polarised): from 19 s (32 k-points) to 70 s (128 k-points) on 4 vCPUs (AMD EPYC), summing to 2.6 min.", "Our DFT code, PBEsol+U search for the lowest filling of the orbitals (26 atoms, 8 k-points, spin-polarised, light settings): 86 s on 4 vCPUs (AMD EPYC).", "Our DFT code, PBEsol+U relaxation (26 atoms, 64 k-points, spin-polarised, 7 steps): 29 s on 16 vCPUs (AMD EPYC).", "Our DFT code, PBEsol+U single point with band energies, 3 runs (26 atoms, 100 k-points, spin-polarised): from 17 s (bands at 24 k-points) to 28 s (bands at 59 k-points) on 16 vCPUs (AMD EPYC), summing to 62 s.", "Our DFT code, PBEsol+U DFPT permittivity and Born charges with their ground state (26 atoms, 100 k-points, further k-points of its own for the field's response, spin-polarised): 4.3 min on 16 vCPUs (Intel Xeon).", "phonopy, phonon spectrum and thermal properties from given force constants (13 atoms): 2 s on 4 vCPUs (AMD EPYC).", "phonopy, phonon density of states from given force constants (13 atoms): 2 s on 4 vCPUs (AMD EPYC).", "Together these used 28 vCPU-hours."]}}